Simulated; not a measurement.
{"formula": "MgAl6O10", "space_group": "Cm", "property": "refractive index and optical absorption", "method": {"name": "r²SCAN by independent particles, moved to HSE06's gap, without excitons, local fields, phonons or spin–orbit coupling", "program": "dft", "known_error": "In our tests on 54 crystals with direct gaps over 1.2 eV, it missed the refractive index measured below the gap by 3% on average, while Abbe numbers were about a quarter too high, and absorption near the edge was often only half the measured."}, "notes": ["The onsets share the error of HSE06's gap. In our tests on 150 semiconductors to which it gave 1 to 4 eV, HSE06 missed the measured gap by 0.3 eV on average, and was up to about 1 eV too narrow in ionic ones.", "The remaining notes are on the crystal's structure and ground state.", "The gap in r²SCAN is typically 20 to 30% too narrow, by our tests."], "caution": "The crystal's structure or ground state is in some doubt; see the notes after the results.", "structure": {"cell": {"a": 9.771, "b": 5.671, "c": 23.144, "beta": 98.2}, "sites": [["Mg", "2a", 0.002, 0, -0.0005], ["Mg", "2a", 0.0589, 0, 0.1564], ["Mg", "2a", 0.2465, 0, 0.7381], ["Mg", "2a", 0.6519, 0, 0.9483], ["Al", "2a", 0.1119, 0, 0.3705], ["Al", "2a", 0.1279, 0, 0.8706], ["Al", "2a", 0.1983, 0, 0.5992], ["Al", "2a", 0.327, 0, 0.9741], ["Al", "2a", 0.3267, 0, 0.4762], ["Al", "2a", 0.3969, 0, 0.2016], ["Al", "2a", 0.4546, 0, 0.3493], ["Al", "2a", 0.5302, 0, 0.0753], ["Al", "2a", 0.5982, 0, 0.7932], ["Al", "2a", 0.7201, 0, 0.6651], ["Al", "2a", 0.7368, 0, 0.1772], ["Al", "2a", 0.792, 0, 0.3972], ["Al", "2a", 0.8458, 0, 0.5413], ["Al", "2a", 0.922, 0, 0.7653], ["Al", "4b", 0.0717, 0.2561, 0.4767], ["Al", "4b", 0.176, 0.2486, 0.2755], ["Al", "4b", 0.2774, 0.2524, 0.0753], ["Al", "4b", 0.3735, 0.2454, 0.8706], ["Al", "4b", 0.4713, 0.2489, 0.6652], ["O", "2a", 0.0511, 0, 0.7164], ["O", "2a", 0.0917, 0, 0.2377], ["O", "2a", 0.1705, 0, 0.5205], ["O", "2a", 0.1967, 0, 0.025], ["O", "2a", 0.2706, 0, 0.3276], ["O", "2a", 0.2765, 0, 0.8258], ["O", "2a", 0.3768, 0, 0.1197], ["O", "2a", 0.375, 0, 0.6289], ["O", "2a", 0.4572, 0, 0.917], ["O", "2a", 0.4744, 0, 0.43], ["O", "2a", 0.5716, 0, 0.7161], ["O", "2a", 0.5837, 0, 0.2246], ["O", "2a", 0.6683, 0, 0.5169], ["O", "2a", 0.6812, 0, 0.0302], ["O", "2a", 0.7631, 0, 0.3213], ["O", "2a", 0.7832, 0, 0.8205], ["O", "2a", 0.8628, 0, 0.1202], ["O", "2a", 0.8729, 0, 0.6212], ["O", "2a", 0.9713, 0, 0.9097], ["O", "2a", 0.9821, 0, 0.4258], ["O", "4b", 0.0199, 0.2365, 0.8204], ["O", "4b", 0.0418, 0.2526, 0.3294], ["O", "4b", 0.1255, 0.2498, 0.6287], ["O", "4b", 0.1338, 0.2749, 0.1193], ["O", "4b", 0.2174, 0.23, 0.4275], ["O", "4b", 0.2326, 0.2238, 0.9171], ["O", "4b", 0.3094, 0.2512, 0.2208], ["O", "4b", 0.3323, 0.2821, 0.7165], ["O", "4b", 0.4183, 0.2208, 0.0248], ["O", "4b", 0.4215, 0.2467, 0.5168]], "relaxed_in": "r²SCAN", "starting_structure": "a calculated one from the Materials Project"}, "values": {"refractive_index_at_long_wavelengths": 1.68, "electronic_permittivity": 2.82, "refractive_index_at_589_nm": 1.69, "birefringence_at_long_wavelengths": 0.003, "birefringence_at_589_nm": 0.003, "abbe_number": 79, "onset_of_direct_absorption_at_1_per_μm_eV": 6.35, "onset_above_band_gap_eV": 2.5, "onset_of_direct_absorption_at_10_per_μm_eV": 7.85, "direct_absorption_at_589_nm_per_μm": 0, "efficiency_of_an_ideal_solar_cell_0.5_μm_thick_by_direct_absorption_percent": 0.0}, "measured": ["Measured on MgAl6O10 (spinel, Fd-3m): refractive index 1.7266 (at 589 nm, synthetic).", "Measured on MgAl6O10 (spinel, Fd-3m): refractive index 1.7266 (at 589 nm, synthetic, MgO.3Al2O3)."], "ground_state": {"method": "r²SCAN", "program": "dft", "energy_above_hull_meV_per_atom": 49, "magnetic_order": "none"}, "notes_on_the_results": {"notes": ["Every transition is moved up by 1.04 eV, which makes the least direct gap 3.84 eV, as in HSE06. That is also its band gap. The calculated cell is nearly 5 copies of a smaller one, whose bands it folds together, so the least direct gap here may be an indirect gap of that smaller cell.", "The transition across r²SCAN's least direct gap, at Γ in this cell's folded zone, is forbidden or nearly so: its Kane energy 2|p|²/m is under 0.01 eV. No transition at that point up to 3.0 eV higher has a mean Kane energy of 1 eV.", "Direct absorption that is under 1 per μm, but can still matter in a thick piece, begins at the least direct gap of 3.84 eV.", "Some polarisation reaches 1 per μm at 6.11 eV, and at 6.59 eV all of them do, a spread of 0.48 eV. The first polarisation lies perpendicular to the bc plane and the last along b, 90° apart. In between, the strongest absorption falls back to 1.7 per μm, at 6.49 eV.", "The remaining notes are on the crystal's structure and ground state.", "Another structure of this formula, one from the Materials Project in space group Cm too but with its atoms arranged differently, lies 11 meV per atom below the crystal."]}, "run_times": {"this_property": ["HSE06 single point with band energies (68 atoms, 16 k-points, bands at 2 k-points): 54 s on 32 vCPUs (AMD EPYC).", "r²SCAN single point with independent-particle optics (68 atoms, 32 k-points, 16-point k-mesh for the optics, 334 bands, k·p interpolation between the k-points): 72 s on 16 vCPUs (AMD EPYC).", "r²SCAN single point with independent-particle optics (68 atoms, 32 k-points, 1 k-point for the optics, 94 empty bands): 40 s on 16 vCPUs (AMD EPYC).", "Together these used 59 vCPU-minutes."]}}